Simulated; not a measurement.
{"material": "amorphous C₉₅H₅ at 3.389 g/cm³", "nominal_atomic_percent": {"C": 95.0, "H": 5.0}, "how_its_cells_were_made": "Learned potentials (NEPs) cooled 6 melts of about 104 atoms (starting temperature 4000 K) at 35 to 560 K/ps, at the stated density. Of several coolings of each, the amorphous one of lowest energy was annealed by the learned potential PET-MAD. The amorphous ones were 6 from NEP89. VASP, in r²SCAN+rVV10 without spin, then relaxed each glass's atoms at 0 K. Springs hindered gas molecules from forming while it was hot. The density is an input. So fast a quench leaves far more dangling bonds than a real film has, and the composition may really crystallise or unmix.", "cell": "Number 5 of 6. One cell's values scatter about the glass's.", "atoms_in_the_cell": {"C": 99, "H": 6}, "structure": {"method": "A learned potential's quench, last relaxed in r²SCAN+rVV10 by our DFT code.", "cubic_cell_side_angstrom": 8.366, "positions_angstrom": {"C": [[6.98, 2.17, 3.08], [6.16, 1.96, 6.36], [4.61, 6.93, 0.78], [2.42, 6.94, 6.23], [2.52, 3.68, 2.64], [7.48, 4.89, 1.72], [7.28, 1.61, 0.35], [4.7, 2.67, 4.47], [8.22, 1.11, 6.5], [4.43, 5.75, 3.35], [2.59, 2.04, 4.19], [3.34, 7.87, 2.69], [2.85, 1.91, 7.05], [7.49, 2.4, 1.75], [7.87, 3.53, 5.34], [7.1, 7.48, 1.31], [5.75, 6.8, 1.64], [2.95, 3.41, 7.28], [2.47, 1.15, 8.29], [0.11, 6.42, 6.23], [1.85, 6.11, 2.66], [0.13, 5.26, 0.55], [7.83, 7.64, 2.7], [2.02, 7.38, 2.04], [3.05, 8.05, 4.11], [1.72, 4.94, 0.71], [1.39, 4.9, 4.71], [1.08, 0.44, 6.1], [6.39, 2.44, 7.84], [2.67, 6.82, 4.77], [5.73, 0.47, 6.83], [5.9, 4.72, 7.57], [1.39, 2.01, 3.76], [1.49, 6.19, 4.01], [2.15, 7.24, 0.47], [0.91, 7.65, 8.22], [7.04, 7.73, 5.14], [2.15, 3.57, 0.22], [5.53, 2.37, 3.18], [6.57, 0.44, 0.79], [1.19, 1.17, 1.58], [0.74, 2.99, 0.21], [2.53, 0.83, 6.11], [7.83, 5.02, 3.21], [1.1, 7.47, 6.62], [3.96, 5.82, 0.41], [6.56, 4.73, 3.86], [3.29, 8.01, 6.72], [6.0, 5.41, 1.64], [3.81, 0.66, 1.91], [8.24, 4.05, 7.97], [0.37, 4.06, 3.99], [5.06, 2.89, 5.95], [4.15, 2.54, 7.15], [4.7, 7.85, 6.34], [7.09, 8.24, 6.56], [4.92, 4.74, 0.46], [6.17, 6.15, 7.28], [1.11, 3.16, 2.97], [2.28, 5.62, 6.85], [5.48, 4.81, 2.9], [0.95, 5.21, 6.18], [8.29, 6.44, 3.65], [2.81, 4.42, 4.88], [4.26, 8.28, 0.59], [7.53, 1.31, 4.08], [2.73, 1.55, 1.36], [4.44, 5.33, 5.91], [5.45, 8.36, 3.43], [3.3, 3.28, 4.04], [5.52, 4.29, 6.1], [3.08, 8.22, 8.18], [6.64, 4.36, 5.14], [0.34, 3.95, 6.53], [2.98, 0.84, 4.76], [2.54, 5.89, 8.35], [0.58, 0.88, 3.81], [5.09, 6.56, 6.4], [7.45, 2.0, 5.52], [4.94, 1.07, 2.79], [7.83, 6.72, 4.98], [4.82, 7.14, 2.91], [6.82, 0.0, 3.87], [0.15, 1.66, 7.95], [2.12, 4.98, 2.09], [1.04, 0.74, 0.16], [3.71, 5.62, 4.62], [7.44, 6.83, 7.23], [3.13, 4.56, 6.36], [0.8, 0.08, 2.54], [6.82, 3.61, 1.38], [5.01, 2.23, 8.33], [0.55, 2.55, 1.68], [3.02, 3.02, 1.36], [8.07, 6.79, 0.22], [6.83, 3.76, 8.19], [4.52, 3.31, 1.03], [5.43, 3.45, 2.19], [5.33, 0.66, 8.34]], "H": [[0.84, 0.27, 4.76], [1.13, 3.21, 6.49], [4.44, 1.63, 4.67], [6.19, 0.78, 1.73], [5.81, 6.68, 8.14], [3.7, 5.59, 2.59]]}}, "density": {"method": "It's an input.", "g_per_cm3": 3.39}, "pressure": {"method": "The static pressure at that density, in r²SCAN+rVV10 by our DFT code.", "known_error": "It was within 1.5 GPa of VASP's in 19 films. It depends on the quench, and isn't a prediction of a deposited film's stress.", "caution": "Some of these results are doubtful; see the notes after them.", "gpa": 37.3, "notes_on_the_results": {"caution": ["At this density the quenched network is strongly compressed, so the values below aren't those of a film that is free of stress."]}}, "thermal_conductivity": {"method": "Calculated by the harmonic theory of Allen and Feldman, in r²SCAN+rVV10 without spin, by our plane-wave PAW DFT code. That relaxed the cell's atoms again at its volume, to 0.003 eV/Å, and found its force constants by perturbation theory, at 500 eV and the k-point (¼, ¼, ¼). They were interpolated to 4×4×4 wavevectors. The long-ranged forces of the Born charges are left out in this cell, where the filled and empty levels at that k-point, which may be a defect's, lie within 0.5 eV, and the levels there are smeared by 0.05 eV. A mode's diffusivity sums its couplings to the others by the heat flux, and we gave that sum's delta function a Gaussian's standard deviation of 3.2 meV, which is four spacings of the lower half of the modes. The modes have Bose–Einstein statistics, and the structure is frozen at every temperature. Anharmonicity, the long free paths of sound waves, any electrons' heat and a film's interfaces are left out.", "known_error": "It failed its check, and can read far too low. For 17 films of silicon nitride, silicon and carbon at room temperature, it gave a median 0.7 of the measured value, and 0.4 to 1.0 for eight in ten. It told them apart no better than one constant does. Hydrogenated silicon came out at a third of the measured value, and a bulk diamond-like carbon at under a tenth. Three carbon films read 0.8 to 1.5 at room temperature, and 0.4 to 0.9 at 100 K.", "cautions": ["Some of these results are doubtful; see the notes after them."], "at_300_k_w_per_m_k": 2.54, "along_x_y_and_z_at_300_k_w_per_m_k": [2.47, 2.71, 2.45], "by_temperature_w_per_m_k": {"100 K": 0.494, "150 K": 1.02, "200 K": 1.57, "250 K": 2.09, "300 K": 2.54, "400 K": 3.25, "500 K": 3.73, "600 K": 4.06}, "notes_on_the_results": {"cautions": ["In this cell, halving or doubling the Gaussian changes the value at 300 K by 23%.", "In this cell, halving or doubling the Gaussian changes the value at 100 K by 62%."]}}, "run_times": ["r²SCAN+rVV10 relaxation, perturbation theory and Allen–Feldman sums in our DFT code (105 atoms): 265 s on 16 vCPUs (AMD EPYC)."]}